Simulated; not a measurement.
{"material": "amorphous WO₃", "defect": "Ti in place of W", "method": "These results are calculated by density functional theory, in the hybrid HSE06 unless a key names another functional. The film is modelled by 6 periodic cells, with no surface, which were chosen from 7 for a low energy and a wide gap. First the learned potential PET-MAD-S 1.6 quenched them from the melt at about 70 K/ps, with springs to keep hot anions from pairing. r²SCAN then aged each by keeping whichever of over 100 local disturbances lowered it, and r²SCAN+rVV10 relaxed it to zero stress. Plain r²SCAN then relaxed its atoms once more. Each site is a random W atom of a cell. The film only relaxes about the defect, and isn't melted or annealed with it, so an impurity that was there during growth may be bonded otherwise. Our plane-wave PAW DFT code relaxed each charge at fixed volume and spin, first in r²SCAN (500 eV) from distorted starts and from the neighbouring charges' structures, and then in HSE06 (450 eV) from the best of those, at Γ. Spin–orbit coupling and zero-point motion are left out. Charged cells have Kumagai and Oba's correction, and vertical levels that of Gake et al., both in our own code, with the film's dielectric constants from perturbation theory in r²SCAN, at Γ in one to three of its cells.", "known_error": "In our tests, mostly on vacancies, H and main-group guests in oxides and nitrides, a site's thermodynamic level in HSE06 moved by 0.05 eV in VASP at the same structures (root mean square), by 0.2 in a cell four times as large, and by 0.2 with 60% more starts, which moved a mean of six sites by 0.1. Most hardly moved, and a few by 1 eV or more. Those starts moved HSE06's vertical levels by 0.4 eV, and formation energies in both HSE06 and r²SCAN by 0.2, apart from two sites in Si₃N₄. Where we compared them, HSE06's gaps of such cells lay from about 1.5 eV under measured ones (SiO₂ and AlN) to about 1 over (Nb₂O₅), so whether a level near an edge is in a real film's gap isn't settled.", "check_against_measurements": "In HSE06, eleven vertical levels in amorphous oxides were 0.9 eV from measured absorption, photoemission and detrapping energies (root mean square), which misses our bar of 0.6, though an absorption also has the attraction that these leave out. The error in a change was 1.2 eV, against 2.1 for predicting none. HSE06's thermodynamic levels in two silicate glasses failed against redox potentials in melts: under 80% of pairs were in order, and changes were worse than predicting none. A melt compensates each charge and these cells don't, and the errors follow the defect's charge, by about 1 eV for each unit.", "definitions": "A level is the Fermi level at which two relaxed charges are equal in energy, whatever barrier lies between them. A vertical level keeps the atoms of its first charge, and has no attraction between electron and hole. Each method's edges are its own highest filled and lowest empty levels of the same cell with nothing added. They can be tail states, and they and the film's own traps can lie on the miscoordinated atoms that a fast quench leaves. U is the level at which a charge gains an electron less that at which it loses one. It is given only at sites where every carrier is on or beside the defect, and the spin on the Ti changes in both steps with no bond between anions made or broken, so its mean needn't be the difference of the mean levels. A carrier counts as spread if under about half of it lies in a sphere of 15 atoms' volume. So small a cell can't hold a shallow, hydrogen-like state. A state with no unpaired electron is spin-restricted. Each method has its own state of each charge, which is the lowest that it found, except that one with a spread carrier has to be 0.7 eV lower to count, and one with a carrier trapped elsewhere 0.5 eV. Charges that weren't tried can be lower, as the film itself can trap further carriers. A bond is any contact within 0.45 Å of the covalent radii's sum that no third atom bridges at over 80°. Formation energies have the Fermi level at the method's own valence edge, and exchange atoms with ω-Ti and bcc W. They leave out what the glass itself gained, where undoing the defect shows a gain. If the Ti held all the change, its formal valence would be the charge plus 6. An atom's spin or share is that in its Voronoi cell.", "charges_tried": ["0", "−1", "−2", "−3", "−4"], "site": "4 of 6", "place_angstrom": [1.84, 7.11, 8.4], "bonds_of_the_W_that_was_there_in_r2scan": "O at 1.68, O at 1.83, O at 1.91, O at 1.91, O at 2.16, O at 2.35 Å", "the_host_cells_atoms_by_number_of_bonds_in_r2scan": {"O": {"1": 19, "2": 57, "3": 5}, "W": {"4": 2, "5": 10, "6": 15}}, "structure_before_relaxing_made_from_the_r2scan_host": {"lattice_angstrom": [[11.431, 1.325, -2.055], [1.124, 13.928, 0.415], [-1.978, 0.511, 13.514]], "positions_angstrom": {"O1": [3.2, 6.25, 3.5], "O2": [7.05, 8.84, 0.23], "O3": [9.49, 2.51, 4.41], "O4": [0.54, 2.2, 6.27], "O5": [6.34, 2.39, -1.17], "O6": [10.69, 13.88, 4.27], "O7": [8.64, 14.05, 0.04], "O8": [5.62, 5.25, 11.25], "O9": [0.98, 9.41, 4.62], "O10": [8.27, 1.35, 2.01], "O11": [3.56, 6.27, 8.43], "O12": [8.55, 11.13, 5.32], "O13": [7.26, 13.14, 9.06], "O14": [10.4, 10.38, 7.37], "O15": [6.37, 2.67, 10.23], "O16": [5.33, 1.61, 7.97], "O17": [4.33, 9.61, 0.04], "O18": [4.48, 1.86, 2.09], "O19": [3.82, 9.11, 11.07], "O20": [3.67, 11.25, 3.36], "O21": [5.76, 5.22, 2.84], "O22": [-1.03, 11.6, 11.12], "O23": [11.24, 13.14, 6.63], "O24": [1.69, 2.3, 2.77], "O25": [0.17, 7.89, 0.88], "O26": [0.58, 6.69, 4.61], "O27": [1.44, 10.35, 10.63], "O28": [2.45, 7.39, 6.14], "O29": [1.41, 13.64, 7.34], "O30": [6.01, 12.01, 4.44], "O31": [4.66, 12.46, 0.79], "O32": [6.53, 11.62, 7.15], "O33": [4.87, 10.56, 9.06], "O34": [4.22, 13.76, 3.25], "O35": [3.7, 3.9, 9.62], "O36": [6.01, 10.63, 2.2], "O37": [5.68, 4.47, 7.84], "O38": [2.9, 1.15, 5.2], "O39": [2.17, 9.23, 2.4], "O40": [11.5, 11.4, 4.9], "O41": [1.48, 4.35, 5.12], "O42": [3.83, 5.21, 6.0], "O43": [-1.5, 8.32, 5.34], "O44": [10.07, 16.51, 0.05], "O45": [10.23, 1.67, 7.07], "O46": [4.93, 12.65, 12.96], "O47": [3.14, -0.08, 7.71], "O48": [6.78, 2.59, 3.75], "O49": [1.82, 11.63, 5.4], "O50": [3.94, 4.29, 1.57], "O51": [3.28, 2.9, 7.21], "O52": [2.55, 8.77, 8.72], "O53": [7.66, 11.94, 13.48], "O54": [3.45, 11.89, 10.87], "O55": [3.1, 14.53, 11.92], "O56": [1.32, 12.4, 12.23], "O57": [5.68, 14.54, 10.8], "O58": [2.41, 15.31, 9.29], "O59": [2.36, 11.25, 8.11], "O60": [0.99, 11.76, 2.71], "O61": [1.59, 10.38, 0.25], "O62": [7.95, 1.19, 8.62], "O63": [6.45, 11.77, 10.97], "O64": [7.92, 1.33, 5.91], "O65": [0.25, 7.52, 7.42], "O66": [6.55, 3.11, 1.23], "O67": [6.94, -0.07, 11.0], "O68": [8.9, 12.85, 7.01], "O69": [6.73, 13.31, 2.24], "O70": [5.19, 7.74, 2.18], "O71": [1.44, 5.14, 7.63], "O72": [2.03, 8.49, -1.16], "O73": [3.29, 6.58, 13.56], "O74": [4.15, 3.15, 4.1], "O75": [2.82, 6.93, 0.98], "O76": [1.2, 6.7, 9.9], "O77": [-1.05, 4.84, 6.06], "O78": [6.34, 14.09, 6.29], "O79": [-0.59, 3.18, 8.2], "O80": [7.76, 10.2, 9.12], "O81": [8.13, 13.72, 4.56], "W82": [-0.1, 1.39, 7.91], "W83": [6.54, 11.37, 9.06], "W84": [9.46, 15.22, 4.28], "W85": [5.48, 3.41, 2.76], "W86": [1.13, 11.89, 7.05], "W87": [3.16, 12.92, 12.4], "W88": [1.75, 8.44, 0.72], "W89": [5.01, 3.72, 10.87], "W90": [3.12, 1.65, 3.37], "W91": [6.05, 0.86, 9.54], "W92": [7.59, 1.82, 0.3], "W93": [2.4, 5.95, 5.01], "W94": [10.13, 11.55, 6.18], "W95": [0.28, 10.89, 12.04], "W96": [0.15, 8.14, 5.63], "W97": [5.65, 9.17, 1.14], "W98": [6.77, 12.91, 12.43], "W99": [3.19, 10.18, 9.94], "W100": [3.9, 1.12, 6.79], "W101": [1.99, 10.71, 3.57], "W102": [5.31, 12.41, 2.5], "W103": [9.91, 14.45, 7.63], "W104": [0.3, 4.03, 6.68], "W105": [4.0, 4.58, 7.75], "W106": [4.41, 6.02, 1.5], "W107": [7.2, 12.54, 5.62], "Ti108": [1.84, 7.11, 8.4]}}, "gap_in_hse06_ev": 3.85, "gap_in_r2scan_ev": 2.79, "levels": [{"charges": "0/−1", "above_valence_edge_in_hse06_ev": 2.27, "below_conduction_edge_in_hse06_ev": 1.59, "above_valence_edge_in_r2scan_ev": 1.49, "notes_on_hse06": ["Here the spin changes on the atoms beside the Ti, and hardly on the Ti itself."]}, {"charges": "−1/−2", "above_valence_edge_in_hse06_ev": 1.76, "below_conduction_edge_in_hse06_ev": 2.09, "above_valence_edge_in_r2scan_ev": 0.93, "notes_on_hse06": ["Here the spin changes on the atoms beside the Ti, and hardly on the Ti itself."]}, {"charges": "−2/−3", "above_valence_edge_in_hse06_ev": 3.69, "below_conduction_edge_in_hse06_ev": 0.16, "above_valence_edge_in_r2scan_ev": 3.02, "notes_on_hse06": ["Here a carrier lies mainly on the film's atoms beyond the defect's first neighbours at charge −3, in a trap that the film has anyway or that the defect made."]}, {"charges": "−3/−4", "above_valence_edge_in_hse06_ev": 3.7, "below_conduction_edge_in_hse06_ev": 0.16, "above_valence_edge_in_r2scan_ev": 3.04, "notes_on_hse06": ["Here a carrier lies mainly on the film's atoms beyond the defect's first neighbours at charge −3 and −4, in a trap that the film has anyway or that the defect made."]}, {"charges": "0/−2", "above_valence_edge_in_hse06_ev": 2.01, "below_conduction_edge_in_hse06_ev": 1.84, "above_valence_edge_in_r2scan_ev": 1.21}], "vertical_levels": [{"from_charge": "−1", "to_charge": "0", "above_valence_edge_in_hse06_ev": -0.25, "below_conduction_edge_in_hse06_ev": 4.1, "notes_on_hse06": ["Here it lies within the valence band."]}, {"from_charge": "−1", "to_charge": "−2", "above_valence_edge_in_hse06_ev": 3.69, "below_conduction_edge_in_hse06_ev": 0.17}, {"from_charge": "−2", "to_charge": "−1", "above_valence_edge_in_hse06_ev": 0.16, "below_conduction_edge_in_hse06_ev": 3.7}], "states_in_hse06": [{"charge": "0", "unpaired_electrons": 0, "carriers": "on or beside the defect", "lowest_of_the_charges_tried_at_fermi_levels": "below 2.01 eV", "formation_energy_in_r2scan_ev": 0.69, "bonds_of_the_added_Ti": "O at 1.81, O at 1.91, O at 1.94, O at 1.94, O at 2.00, O at 2.04 Å", "new_bonds_between_anions": ["O52–O76 at 1.43 Å"], "other_minima": [{"uncorrected_energy_over_this_in_hse06_ev": 0.05, "unpaired_electrons": 0}], "unpaired_electrons_tried_in_either_method": [0, 2], "starts": {"HSE06": 3, "r²SCAN": 20}, "largest_force_ev_per_angstrom": 0.022, "relaxed_positions_of_atoms_that_moved_over_0.15_angstrom": {"O5": [6.53, 2.53, -1.21], "O8": [5.97, 5.28, 11.16], "O11": [3.56, 6.23, 8.25], "O15": [6.53, 2.65, 10.22], "O35": [4.01, 3.98, 9.54], "O37": [5.86, 4.68, 7.62], "O43": [-1.56, 8.39, 5.15], "O65": [0.13, 7.56, 7.25], "O71": [1.17, 5.19, 7.71], "O76": [1.79, 7.77, 9.63], "O77": [-1.19, 4.75, 6.0], "W89": [5.26, 3.79, 10.82], "W105": [4.18, 4.65, 7.66], "Ti108": [1.8, 6.99, 8.0]}}, {"charge": "−1", "unpaired_electrons": 1, "carriers": "on or beside the defect", "formation_energy_in_r2scan_ev": 2.18, "correction_included_in_hse06_ev": 0.09, "bonds_of_the_added_Ti": "O at 1.81, O at 1.83, O at 1.94, O at 1.96, O at 2.11, O at 2.16 Å", "atoms_with_most_spin": [{"atom": "O76", "spin": 0.96, "from_the_added_atom_angstrom": 1.8, "bonds": "Ti at 1.81 Å"}], "other_minima": [{"uncorrected_energy_over_this_in_hse06_ev": 0.71, "unpaired_electrons": 1}], "unpaired_electrons_tried_in_either_method": [1], "starts": {"HSE06": 5, "r²SCAN": 14}, "largest_force_ev_per_angstrom": 0.036, "relaxed_positions_of_atoms_that_moved_over_0.15_angstrom": {"O2": [7.68, 8.7, 0.86], "O8": [5.88, 5.23, 11.24], "O11": [3.65, 6.31, 8.24], "O17": [5.26, 9.83, -0.02], "O19": [3.75, 8.9, 11.07], "O25": [0.14, 7.73, 0.82], "O26": [0.61, 6.64, 4.44], "O30": [5.97, 12.01, 4.6], "O31": [4.75, 12.21, 0.98], "O35": [3.9, 4.0, 9.58], "O36": [6.2, 10.54, 2.51], "O37": [5.82, 4.63, 7.72], "O43": [-1.5, 8.32, 5.14], "O46": [5.1, 12.52, 13.05], "O47": [3.0, 0.1, 7.71], "O53": [7.85, 11.99, 13.48], "O54": [3.47, 11.68, 10.98], "O55": [3.09, 14.14, 12.13], "O56": [1.37, 12.08, 12.48], "O58": [2.33, 15.39, 9.42], "O61": [1.35, 10.23, 0.14], "O65": [0.23, 7.59, 7.22], "O72": [2.27, 8.43, -1.07], "O74": [4.09, 3.18, 3.95], "O76": [1.25, 6.64, 9.75], "W87": [3.3, 12.54, 12.58], "W89": [5.17, 3.76, 10.85], "W96": [0.13, 8.05, 5.46], "W97": [6.12, 9.14, 1.35], "W99": [3.16, 9.98, 9.94], "W102": [5.39, 12.32, 2.65], "W105": [4.14, 4.68, 7.71], "Ti108": [1.88, 7.13, 8.12]}}, {"charge": "−2", "unpaired_electrons": 0, "lowest_of_the_charges_tried_at_fermi_levels": "above 2.01 eV and below 3.69 eV", "formation_energy_in_r2scan_ev": 3.11, "correction_included_in_hse06_ev": 0.33, "bonds_of_the_added_Ti": "O at 1.59, O at 2.00, O at 2.00, O at 2.02, O at 2.10 Å", "unpaired_electrons_tried_in_either_method": [0, 2], "starts": {"HSE06": 3, "r²SCAN": 12}, "largest_force_ev_per_angstrom": 0.015, "relaxed_positions_of_atoms_that_moved_over_0.15_angstrom": {"O2": [7.7, 8.72, 0.84], "O17": [5.26, 9.83, -0.03], "O19": [3.78, 8.89, 11.06], "O20": [3.7, 11.15, 3.47], "O25": [0.16, 7.75, 0.81], "O26": [0.59, 6.64, 4.41], "O28": [2.48, 7.41, 5.87], "O30": [5.98, 12.01, 4.6], "O31": [4.76, 12.21, 0.98], "O36": [6.22, 10.55, 2.5], "O37": [5.71, 4.68, 7.82], "O43": [-1.5, 8.3, 5.16], "O46": [5.11, 12.52, 13.05], "O47": [2.98, 0.11, 7.71], "O53": [7.85, 11.99, 13.48], "O54": [3.48, 11.7, 10.97], "O55": [3.1, 14.15, 12.13], "O56": [1.37, 12.09, 12.49], "O58": [2.31, 15.42, 9.41], "O61": [1.37, 10.24, 0.12], "O65": [0.2, 7.56, 7.21], "O72": [2.29, 8.44, -1.08], "O74": [4.09, 3.19, 3.95], "O76": [1.05, 6.77, 9.9], "O78": [6.3, 14.04, 6.44], "W87": [3.3, 12.54, 12.55], "W96": [0.14, 8.05, 5.48], "W97": [6.14, 9.15, 1.34], "W99": [3.18, 9.93, 9.9], "W102": [5.39, 12.32, 2.65], "Ti108": [1.66, 7.02, 8.45]}}, {"charge": "−3", "unpaired_electrons": 1, "carriers": "some trapped elsewhere in the film", "lowest_of_the_charges_tried_at_fermi_levels": "above 3.69 eV and below 3.70 eV", "formation_energy_in_r2scan_ev": 6.13, "correction_included_in_hse06_ev": 0.46, "bonds_of_the_added_Ti": "O at 1.60, O at 1.99, O at 2.00, O at 2.02, O at 2.09 Å", "atoms_with_most_spin": [{"atom": "W103", "spin": 0.68, "from_the_added_atom_angstrom": 7.1, "bonds": "O at 1.75, O at 1.89, O at 1.94, O at 2.00, O at 2.07, O at 2.13 Å"}], "other_minima": [{"uncorrected_energy_over_this_in_hse06_ev": 0.18, "unpaired_electrons": 1}], "unpaired_electrons_tried_in_either_method": [1], "starts": {"HSE06": 5, "r²SCAN": 9}, "largest_force_ev_per_angstrom": 0.02, "relaxed_positions_of_atoms_that_moved_over_0.15_angstrom": {"O1": [3.24, 6.14, 3.4], "O2": [7.55, 8.73, 0.73], "O3": [9.43, 2.84, 3.74], "O4": [0.7, 2.16, 6.53], "O6": [10.74, 14.09, 4.23], "O10": [8.02, 1.21, 1.96], "O17": [5.05, 9.82, -0.05], "O19": [3.83, 8.95, 11.07], "O26": [0.59, 6.59, 4.45], "O28": [2.48, 7.38, 5.88], "O29": [1.39, 13.71, 7.54], "O31": [4.67, 12.23, 0.95], "O36": [6.14, 10.57, 2.44], "O37": [5.76, 4.68, 7.83], "O38": [3.02, 1.25, 5.12], "O40": [11.45, 11.58, 4.91], "O44": [10.06, 16.36, 0.11], "O45": [10.26, 1.85, 7.18], "O46": [5.05, 12.42, 13.05], "O47": [3.01, 0.12, 7.66], "O50": [3.95, 4.36, 1.37], "O55": [3.18, 14.22, 12.17], "O56": [1.33, 12.24, 12.36], "O58": [2.53, 15.4, 9.68], "O64": [8.18, 1.5, 5.71], "O65": [0.24, 7.57, 7.25], "O73": [3.26, 6.74, 13.49], "O74": [4.06, 3.25, 3.89], "O77": [-1.03, 4.76, 6.2], "O79": [-0.49, 3.19, 8.36], "W82": [0.08, 1.43, 8.23], "W84": [9.54, 15.41, 4.25], "W87": [3.26, 12.59, 12.53], "W96": [0.17, 8.01, 5.51], "W97": [6.01, 9.17, 1.28], "W99": [3.2, 9.98, 9.91], "W105": [4.07, 4.75, 7.76], "Ti108": [1.73, 7.03, 8.47]}}, {"charge": "−4", "unpaired_electrons": 2, "carriers": "some trapped elsewhere in the film", "lowest_of_the_charges_tried_at_fermi_levels": "above 3.70 eV", "formation_energy_in_r2scan_ev": 9.17, "correction_included_in_hse06_ev": 0.5, "bonds_of_the_added_Ti": "O at 1.60, O at 2.00, O at 2.00, O at 2.01, O at 2.08 Å", "atoms_with_most_spin": [{"atom": "W103", "spin": 0.68, "from_the_added_atom_angstrom": 7.1, "bonds": "O at 1.75, O at 1.89, O at 1.94, O at 2.00, O at 2.06, O at 2.13 Å"}, {"atom": "W100", "spin": 0.44, "from_the_added_atom_angstrom": 6.4, "bonds": "O at 1.68, O at 1.89, O at 1.93, O at 1.93, O at 1.94 Å"}, {"atom": "W107", "spin": 0.13, "from_the_added_atom_angstrom": 7.4, "bonds": "O at 1.76, O at 1.79, O at 1.83, O at 2.01, O at 2.03, O at 2.13 Å"}], "other_minima": [{"uncorrected_energy_over_this_in_hse06_ev": 0.18, "unpaired_electrons": 2}, {"uncorrected_energy_over_this_in_hse06_ev": 0.29, "unpaired_electrons": 0}], "unpaired_electrons_tried_in_either_method": [0, 2], "starts": {"HSE06": 5, "r²SCAN": 13}, "largest_force_ev_per_angstrom": 0.023, "relaxed_positions_of_atoms_that_moved_over_0.15_angstrom": {"O1": [3.18, 6.16, 3.37], "O2": [7.49, 8.69, 0.65], "O3": [9.4, 2.85, 3.74], "O4": [0.69, 2.17, 6.53], "O6": [10.73, 14.1, 4.23], "O8": [5.89, 5.2, 11.28], "O10": [8.0, 1.21, 1.97], "O17": [4.97, 9.8, -0.07], "O19": [3.86, 8.96, 11.08], "O21": [5.71, 5.24, 2.69], "O24": [1.56, 2.15, 2.72], "O26": [0.56, 6.61, 4.46], "O28": [2.45, 7.4, 5.87], "O29": [1.38, 13.72, 7.54], "O31": [4.69, 12.23, 0.94], "O35": [3.96, 3.96, 9.58], "O36": [6.15, 10.54, 2.38], "O37": [5.84, 4.7, 7.7], "O38": [2.94, 1.29, 5.12], "O40": [11.45, 11.6, 4.89], "O44": [10.05, 16.37, 0.13], "O45": [10.26, 1.84, 7.17], "O46": [5.04, 12.43, 13.04], "O47": [2.95, 0.1, 7.7], "O48": [6.65, 2.67, 3.7], "O50": [3.9, 4.35, 1.34], "O51": [3.4, 3.03, 7.21], "O54": [3.46, 11.75, 10.95], "O55": [3.17, 14.24, 12.15], "O56": [1.32, 12.26, 12.34], "O58": [2.48, 15.5, 9.68], "O64": [8.17, 1.51, 5.72], "O65": [0.23, 7.61, 7.26], "O71": [1.26, 5.15, 7.7], "O73": [3.25, 6.73, 13.48], "O74": [4.0, 3.28, 3.88], "W82": [0.06, 1.45, 8.21], "W84": [9.52, 15.41, 4.25], "W87": [3.25, 12.61, 12.54], "W89": [5.17, 3.73, 10.87], "W97": [5.96, 9.15, 1.24], "W99": [3.22, 9.98, 9.92], "W102": [5.36, 12.36, 2.63], "W105": [4.14, 4.71, 7.68], "Ti108": [1.72, 7.02, 8.47]}}]}